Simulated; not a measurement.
{"formula": "YAgSe2", "space_group": "P-42_1m", "property": "relaxed structure and formation energy", "method": {"name": "r²SCAN", "program": "dft", "known_error": "On compounds other than oxides and halides in our tests, it missed measured formation enthalpies by 0.06 eV per atom and volumes by 1.6% on average. Its competing phases and elements may have used one too. Put on one zero, their energies agreed within 0.13 meV per atom in nine of ten, but about one magnetic run in fifty ended in another state."}, "notes": ["A learned potential took the relaxation's first steps, and DFT finished it. No distortion of lower symmetry was looked for, except any that an order of spins or orbitals brings, so the crystal may be unstable against one.", "The hull is built from a list of measured and predicted phases of these elements, in the same method. Most of those were relaxed by a learned potential and then loosely by DFT, which in a few left the potential's cell as it was.", "In our tests the cohesive energies of 22 transition metals missed by 0.4 eV per atom on average, and a compound carries its elements' errors in proportion.", "The formation energy is relative to fcc Ag, hcp Y (ferromagnetic in r²SCAN, unlike the real metal; the moments lower that metal by about 40 meV per Y atom) and trigonal Se.", "r²SCAN puts Cu's and Ag's filled d levels too high, so such a compound's gap is typically 0.6 to 1.1 eV too narrow, and can close."], "values": {"formation_energy_eV_per_atom": -1.435, "energy_above_hull_meV_per_atom": 0, "cohesive_energy_eV_per_atom": 4.45, "band_gap_eV": 1.36, "gap_is_direct": true, "least_direct_gap_eV": 1.36, "density_g_per_cm3": 5.98, "volume_Å3_per_atom": 24.61, "magnetic_order": "none", "dimensions_of_bonding": 3, "is_polar": false, "nearest_neighbours_Å": {"Ag–Se": 2.71, "Y–Se": 2.86}, "neighbours": {"Ag": "4 Se at 2.71 Å [AgSe₄, with angles of 101 and 128°]", "Y": "6 Se (2 at 2.86, 2 at 2.87 and 2 at 2.91 Å) [YSe₆ octahedron, angles 83 to 96°]", "Se": "2 Ag at 2.71 Å and 3 Y (1 at 2.86, 1 at 2.87 and 1 at 2.91 Å)"}, "shortest_distances_of_other_pairs_Å": {"Ag–Y": 3.52}, "lowest_mixture_of_other_formulas": [{"formula": "Y2Se3", "space_group": "Fddd", "share_of_atoms": 0.625, "formation_energy_eV_per_atom": -2.198, "structure_is_from": "the Materials Project"}, {"formula": "Ag2Se", "space_group": "P2_12_12_1", "share_of_atoms": 0.375, "formation_energy_eV_per_atom": -0.132, "structure_is_from": "the Materials Project"}], "energy_above_that_mixture_meV_per_atom": -11}, "measured": ["Measured on AgYSe2 (orthorhombic, AgErSe2 type, P212121): density 5.79 g/cm³ (X-ray density)."], "structure": {"cell": {"a": 6.781, "c": 4.281}, "sites": [["Ag", "2a", 0, 0, 0], ["Y", "2c", 0, 0.5, 0.2171], ["Se", "4e", 0.2015, 0.7015, 0.7245]], "relaxed_in": "r²SCAN", "before_relaxation": {"source": "a calculated one from the Alexandria database", "space_group": "P-42_1m", "cell": {"a": 6.788, "c": 4.329}, "sites": [["Ag", "2a", 0, 0, 0], ["Y", "2c", 0, 0.5, 0.2072], ["Se", "4e", 0.2017, 0.7017, 0.7189]]}}, "notes_on_the_results": {"notes": ["Through its 4 Se, Ag shares edges with 4 Y, and corners with 4 Ag (Ag–Se–Ag 124°) and 4 Y. Through its 6 Se, Y shares edges with 4 Ag and 2 Y, and corners with 4 Ag and 8 Y (Y–Se–Y 128 to 137°).", "Another structure of this formula, one from the Materials Project in space group P2_12_12_1, lies 10 meV per atom above the crystal.", "The relaxed crystal is itself among the listed phases, one built by analogy with a form of YAgTe₂.", "No moments survive from a start with parallel spins.", "The band gap is direct, at Γ."]}, "run_times": {"relaxation_and_ground_state": ["The learned potential PET-MAD, first guess at the structure, which DFT may not use (8 atoms): 14 s on 4 vCPUs (Intel Xeon).", "r²SCAN single point, 2 runs (8 atoms): 17 s (48 k-points, spin-polarised) and 18 s (192 k-points) on 4 vCPUs (AMD EPYC).", "r²SCAN relaxation (8 atoms, 48 k-points, 4 steps): 13 s on 4 vCPUs (AMD EPYC).", "r²SCAN single point with band energies, 2 runs (8 atoms, 48 k-points): 9 s (bands at 3 k-points) and 23 s (bands at 54 k-points) on 4 vCPUs (AMD EPYC).", "Together these used 6.3 vCPU-minutes."]}}